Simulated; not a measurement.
{"formula": "VCrGe", "space_group": "Pnma", "property": "magnetic moments under pressure", "method": {"name": "r²SCAN, from cells of slightly less and more volume with the shape and atoms relaxed, at 0 K", "program": "dft", "known_error": "In our tests of r²SCAN on three strongly magnetic metals, the net moment's fall with pressure was within 12% of the measured one in two of them, but three times too small in YFe₂, and in 29 crystals whose d ln m/d ln V was 1 or more, another meta-GGA found no magnetic order in half, and typically differed by a factor of two in the rest."}, "notes": ["r²SCAN can give V, Cr or Mn moments that are too large, or that the real metal lacks, and may then make it far too soft. In one test, on ten metals in which a third or more of the atoms were of those elements and had at least 1 μB, three bulk moduli were 24 to 43% below the measured ones, and the rest within 18%.", "The remaining notes are on the crystal's structure and ground state.", "r²SCAN puts the magnetic metals Cr, Fe and Co too low in energy beside many of their compounds, so one that has been made can seem unstable, most of all where that element is among its competing phases.", "r²SCAN can give a metal moments that are too large, or that the real one lacks, and can choose the wrong order.", "r²SCAN's large moments on V or Cr made several metals' volumes over 5% too large in our tests."], "caution": "Some of these results are doubtful; see the notes after them.", "structure": {"cell": {"a": 5.351, "b": 4.047, "c": 7.862}, "sites": [["V", "4c", 0.0696, 0.25, 0.2327], ["Cr", "4c", 0.1897, 0.25, 0.5677], ["Ge", "4c", 0.1966, 0.25, 0.8925]], "relaxed_in": "r²SCAN", "starting_structure": "a guess, made by putting other elements into a known structure and scaling its cell"}, "values": {"log_moment_slope_with_log_volume": 1.77, "hydrostatic_bulk_modulus_GPa": 104}, "ground_state": {"method": "r²SCAN", "program": "dft", "energy_above_hull_meV_per_atom": 60, "magnetic_order": "ferrimagnetic"}, "notes_on_the_results": {"notes": ["With 2% less and more volume (steps of 0.02 in ln V), and the shape and atoms relaxed, in the same magnetic order, the pressure changes by +2.13 and −2.05 GPa, which is a bulk modulus of 104 GPa. Each 1% of volume changes a by 0.41%, b by 0.25% and c by 0.35%.", "The integral of the spin density's size, which is 1.71 μB per atom, changes by −3.80% when squeezed and by +3.30% when stretched, so d ln m/d ln V is 1.77. The net moment changes by +0.022 and −0.007 μB per formula unit.", "Its elastic constants didn't settle whether the structure is mechanically stable, and these results are for it with its symmetry kept.", "The remaining notes are on the crystal's structure and ground state.", "The crystal's relaxation moved far from the starting structure."]}, "run_times": {"this_property": ["r²SCAN relaxation in a fixed cell, 6 runs (12 atoms, 504 k-points, spin-polarised): from 21 s to 1.7 min (both of those: 4 steps) on 16 vCPUs, summing to 6.7 min."]}}